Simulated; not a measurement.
{"formula": "TiCr2", "space_group": "P6_3/mmc", "property": "the elastic constants, and the bulk, shear and Young's moduli", "method": {"name": "small strains, starting from the crystal as relaxed in LAK", "program": "VASP 6.6.1", "run_in": "LAK", "as_run": ["VASP strained the relaxed crystal, in LAK."], "in_general": "The cell is strained slightly along each independent direction, its atoms are relaxed, and the elastic constants are read from the stresses, in the ground state's own method and magnetic order. The moduli are Hill's means for a dense polycrystal at 0 K. They say how a perfect crystal gives at first, and nothing of when it yields or breaks. Our DFT code, VASP or ABINIT gives the forces and stresses, and our own scripts fit the constants to them. Outside our DFT code they also relax the atoms, and they correct VASP's stress for its cutoff."}, "notes": ["VASP strained the relaxed crystal, in LAK."], "values": {"bulk_modulus_in_GPa": null, "shear_modulus_in_GPa": null, "Young's_modulus_in_GPa": null}, "structure": {"cell": {"a": 5.208, "c": 8.047}, "sites": [["Ti", "4f", "1/3", "2/3", 0.0645], ["Cr", "2a", 0, 0, 0], ["Cr", "6h", 0.8255, 0.651, 0.25]], "relaxed_in": "LAK", "starting_structure": "a measured one from the Crystallography Open Database"}, "notes_on_the_results": {"notes": ["Stiffness: no result. A strained cell's calculation didn't finish."]}, "run_times": {"this_calculation": ["The learned potential PET-OMat, finite-difference Hessian to precondition DFT's relaxation, 5 runs: from 8 s to 13 s (both of those: 24 atoms) on 4 vCPUs, summing to 52 s.", "VASP, LAK relaxation, 3 runs (spin-polarised): from 27 min (12 atoms, 144 k-points, 7 steps) to 5.1 h (24 atoms, 60 k-points, 10 steps) on 16 vCPUs, summing to 7.4 h.", "VASP, LAK relaxation (24 atoms, 160 k-points, spin-polarised, 5 steps): 2.3 h on 32 vCPUs (AMD EPYC).", "VASP, LAK single point, 7 runs (spin-polarised): from 7.4 min (12 atoms, 144 k-points, light settings) to 10 h (24 atoms, 96 k-points, light settings) on 16 vCPUs, summing to 21 h.", "VASP, LAK single point, 4 runs (12 atoms, 144 k-points, spin-polarised, light settings): 11 min to 3.3 h each on 4 vCPUs, summing to 5.1 h.", "VASP, LAK relaxation in a fixed cell for the elastic constants, unfinished (24 atoms, 539 k-points, spin-polarised): 5.0 h on 32 vCPUs (AMD EPYC).", "Together these used 714 vCPU-hours."]}}